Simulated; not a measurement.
{"material": "amorphous SiO₂/largely crystalline HfO₂ with an oxide layer of 50% Ga and 50% V", "family": "dipole layers between amorphous silica and largely crystalline hafnia", "design": {"dopant": "V", "codopant": "Ga", "share": 50}, "added_cations_1e14_per_cm2": {"Ga": 3.63, "V": 3.63}, "method": "Learned potentials made this structure. NEP89 quenched the two films, and PET-MAD relaxed them, and then, with every mass set to 25 u, melted the middle of the stack at 5000 K, held it at 3200 K for 4.5 ps, cooled it to 1400 K in 9 ps and then to 100 K, and relaxed it. r²SCAN at 500 eV (PAW, Γ point, dipole correction) then relaxed it for up to 12 steps, towards 0.12 eV/Å. Atoms tagged 0 stayed where the potentials put them, and those tagged 2 moved as one body. The undoped stacks' and crystalline oxides' values were calculated beforehand in the DFT code, with the same PAW files. A threshold shift is the vacuum step of a blank, which is the same stack with a layer of HfO₂, less this stack's.", "check_against_measurements": "This method missed its check: for six elements, differences between mean shifts were 0.32 V off, where 0.25 was allowed and predicting no change gives 0.44. That supports a large change's direction, and not its size. The other quantities are unchecked. No measured shift was compared for Ga. No measured shift was compared for V.", "limits": "There is no silicon channel, gate metal or fixed charge, and the layer was put at the interface by hand. The potentials have no explicit long-range electrostatics. PET-MAD's energies favour large dipoles more than r²SCAN's do, so it probably exaggerates differences between layers. The slab's free faces can set its gap. The melt's height is fixed by an assumed volume for each oxide, which the added thickness mostly repeats.", "note": "This is one small glass. Its step scatters from glass to glass by 0.6 to 1.2 V, depending on the layer, so only the mean of many is a prediction. A state's shares are as the DFT code divides it among the atoms, and another division would give other shares.", "zero_of_the_shifts": "The blank only adds HfO₂ to HfO₂, which should shift nothing, yet its vacuum step lies 0.26 ± 0.05 V from that of the stack with no layer, for an unknown cause. So the zero of these shifts is unsure by about that much, and those from the blank were mostly more negative than the measured ones. This layer's mean shift is negative from the blank and positive from the stack with no layer, so the calculation doesn't show which way it moves a threshold.", "threshold_shift_of_all_cells_V": {"mean": -0.063, "standard_error": 0.073, "cells": 124, "mean_from_the_stack_with_no_layer": 0.216}, "r2SCAN": {"vacuum_step_hafnia_less_silica_eV": -0.379, "slab_gap_eV": 1.296, "highest_filled_state_shares": {"O": 0.93, "Si": 0.0, "Hf": 0.04, "V": 0.01, "Ga": 0.02}, "lowest_empty_state_shares": {"O": 0.27, "Si": 0.0, "Hf": 0.03, "V": 0.7, "Ga": 0.0}, "threshold_shift_V": -1.01, "largest_force_left_eV_per_angstrom": 0.119, "dopants": {"Ga": {"effective_coordination_number": 4.12, "oxygen_bond_angstrom": 1.871, "share_of_its_oxygens_on_Si": 0.4, "share_of_its_oxygens_on_Hf": 0.53}, "V": {"effective_coordination_number": 3.75, "oxygen_bond_angstrom": 1.699, "share_of_its_oxygens_on_Si": 0.29, "share_of_its_oxygens_on_Hf": 0.21}}, "Si_O_Si_bridges": 42, "oxygens_on_one_Si": 12, "O_O_bonds": 0}, "structure_from_the_learned_potentials": {"cell_angstrom": [10.5, 10.5, 29.0], "elements": "O O O Si O O Si Si O O O O O O Si O O Si Si O O O Si O O Si Si Si Si O O O Si Si O O O O O O O O O Si O Si O O O O O O Si Si Si O Si O Si O Si O O Si O Si Si O O O O O O O Hf O O O Hf O O O Hf O O O O Hf Hf Hf O Hf Hf Hf O Hf Hf O Hf O Hf Hf O O O Hf Hf O O O O O Hf O O O Hf O O O Hf Hf O Hf O Hf Hf O O O O O O O O O Hf O O O O O O O O O V Ga O O O O O O Ga O Ga O O O O O Ga V O O V V", "tags": "001010111011001110000110000011110101011110001100110011000111111100001100212122211211121222112121112111212212211112122212222121111112221122221212111111111111111111111111", "positions_angstrom": [[1.993, 1.491, 8.735], [4.124, 2.274, 7.338], [8.552, 7.959, 12.517], [9.264, 4.665, 5.814], [8.467, 9.155, 10.102], [5.684, 2.677, 5.307], [4.4, 9.531, 9.285], [3.84, 4.43, 10.894], [8.086, 1.253, 9.831], [8.797, 4.752, 7.368], [2.309, 0.332, 15.092], [0.843, 5.673, 9.394], [2.145, 7.383, 7.798], [10.11, 0.345, 8.49], [5.295, 7.023, 10.545], [6.847, 7.036, 10.904], [3.449, 3.41, 9.686], [0.971, 0.713, 7.728], [4.201, 2.12, 5.732], [4.209, 0.537, 5.37], [8.827, 8.846, 5.823], [6.268, 1.781, 11.664], [8.641, 10.432, 9.095], [0.707, 1.694, 6.445], [6.186, 9.282, 5.803], [2.077, 8.446, 6.566], [9.853, 7.606, 6.133], [4.667, 9.713, 6.191], [5.147, 0.657, 11.724], [8.724, 9.38, 17.955], [8.474, 2.856, 11.944], [5.192, 8.128, 9.377], [0.854, 7.152, 8.763], [7.444, 2.431, 10.732], [7.365, 2.613, 7.437], [2.536, 4.936, 11.698], [4.688, 10.034, 7.78], [0.637, 8.42, 9.772], [0.047, 5.213, 11.827], [9.142, 6.595, 10.221], [1.454, 9.968, 11.997], [10.065, 7.369, 7.76], [2.804, 2.816, 5.159], [7.881, 3.848, 8.355], [4.913, 0.274, 10.186], [3.498, 10.203, 16.239], [1.689, 9.894, 7.17], [1.978, 3.761, 7.436], [9.213, 4.002, 9.567], [4.538, 7.44, 11.91], [3.549, 8.567, 5.89], [7.71, 10.076, 7.827], [1.721, 8.79, 10.914], [10.012, 5.234, 10.271], [2.926, 2.761, 8.305], [8.186, 3.61, 5.141], [1.425, 3.113, 6.051], [5.568, 9.808, 12.54], [8.284, 7.758, 10.891], [2.985, 9.197, 9.982], [4.892, 8.433, 13.115], [8.866, 0.232, 12.422], [3.833, 1.193, 12.63], [1.446, 5.932, 12.329], [9.304, 6.249, 5.397], [7.235, 2.443, 5.815], [7.643, 9.903, 6.216], [7.726, 0.898, 5.524], [6.858, 3.577, 9.659], [4.658, 3.787, 12.127], [0.268, 4.088, 5.48], [0.856, 7.983, 5.582], [8.336, 4.846, 23.807], [7.185, 4.774, 18.938], [1.792, 3.093, 23.431], [1.796, 1.603, 19.658], [8.334, 1.346, 23.802], [0.32, 10.094, 22.046], [9.707, 8.343, 22.332], [4.196, 1.201, 20.155], [9.649, 8.081, 20.102], [0.318, 3.095, 22.044], [1.766, 7.583, 15.401], [6.03, 7.747, 14.067], [9.374, 4.838, 20.312], [3.043, 10.101, 21.848], [7.48, 1.421, 14.381], [1.792, 10.094, 23.433], [1.793, 6.592, 23.427], [7.043, 6.593, 23.435], [10.357, 1.754, 13.975], [8.166, 6.465, 19.758], [4.459, 8.346, 22.329], [2.805, 10.13, 19.614], [3.087, 8.346, 23.799], [7.524, 9.867, 19.686], [0.235, 8.006, 18.423], [9.836, 0.746, 16.488], [7.039, 3.093, 23.432], [1.451, 6.508, 16.934], [8.226, 3.136, 19.766], [8.866, 4.779, 16.946], [0.644, 1.345, 23.859], [7.037, 4.674, 16.247], [3.087, 4.843, 23.797], [9.706, 1.344, 22.332], [0.235, 1.473, 18.438], [5.895, 8.347, 23.859], [5.568, 3.093, 22.041], [3.47, 0.286, 17.743], [6.012, 10.077, 18.547], [9.547, 1.441, 20.094], [3.196, 3.142, 19.704], [3.045, 6.595, 21.843], [9.258, 6.508, 17.986], [5.571, 6.595, 22.045], [4.454, 1.343, 22.332], [0.646, 4.846, 23.857], [8.147, 9.379, 15.072], [8.294, 10.094, 21.848], [7.042, 10.094, 23.431], [9.704, 4.844, 22.332], [8.337, 8.344, 23.805], [5.38, 4.733, 17.336], [0.646, 8.341, 23.858], [3.605, 6.736, 19.63], [1.889, 4.436, 16.595], [0.133, 8.623, 16.165], [10.452, 4.505, 15.892], [3.129, 8.648, 16.344], [2.318, 3.234, 14.498], [8.293, 6.594, 21.849], [0.321, 6.593, 22.037], [5.894, 4.844, 23.856], [4.171, 4.858, 20.299], [9.311, 3.093, 18.044], [4.458, 4.844, 22.327], [5.893, 1.343, 23.858], [3.04, 3.089, 21.844], [3.085, 1.345, 23.807], [2.125, 4.383, 18.589], [8.29, 3.097, 21.847], [4.169, 8.552, 20.22], [5.573, 10.095, 22.039], [1.957, 7.83, 19.297], [5.12, 2.736, 14.864], [8.831, 1.605, 13.187], [5.483, 1.32, 18.658], [4.669, 5.61, 10.129], [6.534, 1.746, 16.924], [1.537, 6.239, 13.93], [0.863, 10.001, 18.589], [8.44, 6.716, 14.942], [6.966, 1.58, 19.787], [2.658, 10.371, 13.275], [4.856, 6.428, 18.177], [3.842, 3.05, 13.549], [1.373, 2.392, 16.925], [1.777, 7.389, 11.703], [4.914, 0.057, 15.49], [3.442, 8.758, 13.771], [6.978, 8.027, 19.96], [1.197, 1.932, 15.163], [9.262, 9.705, 16.376], [4.702, 3.026, 18.314], [3.78, 4.87, 16.177], [7.799, 7.902, 14.104], [6.062, 1.446, 15.383]]}, "structure_after_r2SCAN": {"cell_angstrom": [10.5, 10.5, 29.0], "elements": "O O O Si O O Si Si O O O O O O Si O O Si Si O O O Si O O Si Si Si Si O O O Si Si O O O O O O O O O Si O Si O O O O O O Si Si Si O Si O Si O Si O O Si O Si Si O O O O O O O Hf O O O Hf O O O Hf O O O O Hf Hf Hf O Hf Hf Hf O Hf Hf O Hf O Hf Hf O O O Hf Hf O O O O O Hf O O O Hf O O O Hf Hf O Hf O Hf Hf O O O O O O O O O Hf O O O O O O O O O V Ga O O O O O O Ga O Ga O O O O O Ga V O O V V", "tags": "001010111011001110000110000011110101011110001100110011000111111100001100212122211211121222112121112111212212211112122212222121111112221122221212111111111111111111111111", "positions_angstrom": [[1.993, 1.491, 8.735], [4.124, 2.274, 7.338], [8.619, 7.94, 12.418], [9.264, 4.665, 5.814], [8.494, 9.134, 10.051], [5.684, 2.677, 5.307], [4.465, 9.534, 9.284], [3.953, 4.4, 10.827], [8.101, 1.263, 9.789], [8.797, 4.752, 7.368], [2.604, 0.374, 15.003], [0.896, 5.648, 9.338], [2.145, 7.383, 7.798], [10.11, 0.345, 8.49], [5.374, 6.988, 10.474], [6.942, 6.951, 10.749], [3.536, 3.364, 9.655], [0.971, 0.713, 7.728], [4.201, 2.12, 5.732], [4.209, 0.537, 5.37], [8.827, 8.846, 5.823], [6.395, 1.779, 11.677], [8.65, 10.432, 9.081], [0.707, 1.694, 6.445], [6.186, 9.282, 5.803], [2.077, 8.446, 6.566], [9.853, 7.606, 6.133], [4.667, 9.713, 6.191], [5.29, 0.641, 11.676], [9.163, 9.433, 17.649], [8.636, 2.871, 11.85], [5.217, 8.113, 9.337], [0.854, 7.152, 8.763], [7.529, 2.447, 10.72], [7.365, 2.613, 7.437], [2.627, 4.821, 11.627], [4.688, 10.034, 7.78], [0.69, 8.427, 9.771], [0.149, 5.178, 11.782], [9.262, 6.583, 10.18], [1.515, 9.839, 12.051], [10.065, 7.369, 7.76], [2.804, 2.816, 5.159], [7.881, 3.848, 8.355], [5.074, 0.256, 10.139], [3.838, 10.222, 16.05], [1.689, 9.894, 7.17], [1.978, 3.761, 7.436], [9.259, 3.986, 9.531], [4.703, 7.394, 11.882], [3.549, 8.567, 5.89], [7.71, 10.076, 7.827], [1.804, 8.743, 10.9], [10.088, 5.195, 10.238], [2.926, 2.761, 8.305], [8.186, 3.61, 5.141], [1.425, 3.113, 6.051], [5.742, 9.783, 12.461], [8.349, 7.724, 10.807], [3.057, 9.261, 10.012], [5.067, 8.423, 13.055], [9.147, 0.245, 12.206], [3.97, 1.185, 12.523], [1.58, 5.859, 12.246], [9.304, 6.249, 5.397], [7.235, 2.443, 5.815], [7.643, 9.903, 6.216], [7.726, 0.898, 5.524], [6.898, 3.598, 9.676], [4.85, 3.829, 12.033], [0.268, 4.088, 5.48], [0.856, 7.983, 5.582], [8.679, 4.775, 23.472], [7.539, 4.728, 18.557], [2.135, 3.023, 23.096], [2.094, 1.596, 19.408], [8.676, 1.276, 23.468], [0.663, 10.024, 21.711], [10.05, 8.273, 21.998], [4.517, 1.147, 19.855], [9.996, 8.028, 19.784], [0.661, 3.025, 21.709], [2.16, 7.631, 15.162], [6.184, 7.754, 14.039], [9.689, 4.774, 19.97], [3.386, 10.03, 21.513], [7.88, 1.456, 14.21], [2.135, 10.024, 23.099], [2.136, 6.522, 23.092], [7.386, 6.523, 23.1], [10.784, 1.737, 13.642], [8.496, 6.431, 19.431], [4.801, 8.275, 21.995], [3.135, 10.015, 19.347], [3.43, 8.276, 23.465], [7.889, 9.865, 19.373], [0.58, 7.973, 18.12], [10.285, 0.78, 16.105], [7.382, 3.023, 23.097], [1.761, 6.567, 16.702], [8.514, 3.078, 19.443], [9.131, 4.73, 16.686], [0.986, 1.274, 23.525], [7.334, 4.62, 15.9], [3.43, 4.773, 23.463], [10.049, 1.274, 21.997], [0.571, 1.42, 18.189], [6.238, 8.277, 23.525], [5.911, 3.022, 21.707], [3.86, 0.338, 17.535], [6.425, 10.053, 18.164], [9.818, 1.331, 19.772], [3.519, 3.11, 19.371], [3.388, 6.525, 21.509], [9.579, 6.492, 17.661], [5.914, 6.525, 21.71], [4.797, 1.273, 21.997], [0.988, 4.776, 23.522], [8.392, 9.425, 14.895], [8.637, 10.024, 21.514], [7.384, 10.024, 23.097], [10.047, 4.774, 21.998], [8.68, 8.274, 23.47], [5.666, 4.683, 16.968], [0.988, 8.271, 23.523], [3.89, 6.614, 19.286], [2.188, 4.505, 16.321], [0.484, 8.648, 15.766], [10.74, 4.451, 15.65], [3.482, 8.67, 16.224], [2.544, 3.246, 14.382], [8.636, 6.524, 21.514], [0.664, 6.523, 21.703], [6.237, 4.774, 23.522], [4.56, 4.778, 19.976], [9.604, 3.004, 17.737], [4.8, 4.773, 21.993], [6.235, 1.273, 23.523], [3.382, 3.019, 21.51], [3.428, 1.275, 23.473], [2.57, 4.546, 18.325], [8.633, 3.027, 21.513], [4.497, 8.456, 19.866], [5.916, 10.025, 21.704], [2.261, 7.825, 19.07], [5.434, 2.719, 14.695], [9.181, 1.608, 12.995], [5.762, 1.247, 18.371], [4.71, 5.604, 10.031], [6.907, 1.728, 16.677], [1.762, 6.189, 13.824], [1.248, 9.966, 18.243], [8.622, 6.734, 14.847], [7.246, 1.54, 19.507], [2.779, 10.412, 13.187], [5.18, 6.358, 17.858], [4.089, 3.107, 13.492], [1.73, 2.471, 16.794], [1.943, 7.286, 11.563], [5.241, 0.057, 15.259], [3.595, 8.756, 13.663], [7.353, 8.021, 19.62], [1.397, 1.957, 15.062], [9.66, 9.74, 16.062], [5.003, 2.974, 17.96], [4.074, 4.927, 15.783], [7.954, 7.917, 14.033], [6.414, 1.427, 15.162]]}, "run_times": ["melt and quench of 2 cells with the learned potential PET-MAD, 64 runs (168 atoms): 2,579 to 6,578 s each on 4 vCPUs (AMD EPYC, Intel Xeon).", "r²SCAN relaxation, 128 runs (168 atoms): 126 to 1,663 s each on 16 vCPUs (AMD EPYC, Intel Xeon).", "HSE06 single point, 4 runs (168 atoms): 616 to 1,709 s each on 16 vCPUs (AMD EPYC, Intel Xeon)."]}